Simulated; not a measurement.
{"title": "First ligand exchange, on hydroxylated rutile SnO₂(110), with 4.7 terminal OH and 4.7 bridging OH per nm²: Sn(tBu)(NMe₂)₃ binds at O–H and loses tBu as isobutane", "sort": "first ligand exchange", "process": "Steps of this sort occur in a precursor's half-cycle of atomic layer deposition. These molecules and this surface are one of many combinations that were calculated for comparison, and need not be a working process.", "equation": "O–H* + Sn(tBu)(NMe₂)₃ → O–Sn(NMe₂)₃* + isobutane", "notation": "A star marks what is bound to the surface. tBu is tert-butyl and NMe₂ is dimethylamido.", "surface": "hydroxylated rutile SnO₂(110), with 4.7 terminal OH and 4.7 bridging OH per nm²", "molecules": ["Sn(tBu)(NMe₂)₃, (tert-butyl)tris(dimethylamido)tin", "isobutane"], "series": [{"series": "on several surfaces: Sn(tBu)(NMe₂)₃ binds at X–H and loses tBu as isobutane", "what_changes": "the surface", "here": "hydroxylated rutile SnO₂(110), with 4.7 terminal OH and 4.7 bridging OH per nm²"}, {"series": "on hydroxylated rutile SnO₂(110), with 4.7 terminal OH and 4.7 bridging OH per nm²: Sn(NMe₂)₃L binds at O–H and loses L as HL", "what_changes": "the ligand L", "here": "tBu"}, {"series": "on hydroxylated rutile SnO₂(110), with 4.7 terminal OH and 4.7 bridging OH per nm²: Sn(tBu)(NMe₂)₃ binds at O–H and loses L as HL", "what_changes": "which ligand L reacts", "here": "tBu"}], "method": {"slab": "The slab was cut from the bulk crystal, with 4 trilayers, of which the lowest 2 are held. Water was split on it, at places that were sought with the learned potential PET-MAD and ranked in r²SCAN+rVV10. Its back has the same ending, which is held too. The cell has r²SCAN+rVV10's own lattice constants. Binding on this face changes with the number of layers. On the bare slab, split water is bound about 0.1 eV (6%) more weakly than with five or six. For this record DFT relaxed all but the 90 held atoms of the slab's 180 (Sn₄₈H₂₄O₁₀₈), in a periodic cell of 11.71 by 11.71 Å at 70° (1.29 nm²) that is 35 Å high.", "dft": "Plane-wave PAW DFT in our DFT code, with a cutoff of 540 eV (around which the plane waves fade out), the Γ point alone, Gaussian smearing of 0.01 eV and a dipole correction. Each gas is one molecule in a box, at the same cutoff. Structures were converged on r²SCAN+rVV10's own forces, to 0.03 eV/Å unless a doubt says otherwise, by our optimiser, in which a learned potential only chooses the next point. Each energy is then a single point with a search for lower electronic states, magnetic ones included. The values in HSE06-D3(BJ), rev-vdW-DF2 and RPBE are such single points on r²SCAN+rVV10's structures, and not those methods' own minima or saddles. RPBE has no dispersion term, so can put a state that dispersion binds, as it does a large adsorbed molecule, far too high.", "search": "Paths were searched with the potential PET-MAD (PET-MAD-S 1.6, learned from r²SCAN without spin), with D3(BJ) added. From 14 choices of reacting atoms it relaxed 224 poses with the bonds half made, tried to climb from 33 of them to saddles, and drove the bonds from 20 other starts, and found 19 paths, repeats included. The choices were of these sorts: at an OH bonded to one Sn, with that group's own hydrogen; at an OH bonded to two Sn, with that group's own hydrogen; at an OH bonded to two Sn, with the proton of a neighbour, an OH bonded to one Sn; at an OH bonded to one Sn, with the proton of a neighbour, an OH bonded to one Sn; at an OH bonded to one Sn, with the proton of a neighbour, an OH bonded to two Sn; at an OH bonded to two Sn, with the proton of a neighbour, an OH bonded to two Sn; at an OH bonded to two Sn, with that group's own hydrogen, from a start that also touches an OH bonded to one Sn; at an OH bonded to one Sn, with that group's own hydrogen, from a start that also touches an OH bonded to two Sn; and 3 more. A second learned potential made 184 further searches for saddles and relaxed 200 poses of the adsorbed gas. 5 of the lowest paths were then tried in DFT. The record gives one that runs downhill from the gas if there is one, and otherwise the lowest, preferring those without side reactions. Each saddle has a negative curvature in DFT, and was followed down on both sides. A lower path, or another reaction altogether, may exist. Any barrier between the gas and the path's start wasn't searched for in DFT.", "warnings": "The optimiser's points go through the program's interface for dynamics, which can warn of a trajectory's energy whenever the search jumps to an unrelated structure. A real change of electronic state at a given structure shows against its single point, and is then listed as a doubt."}, "known_errors": ["This sort of step missed our check against measurements. Against 4 measured apparent activation energies, of silanes with silica's OH and of water with Al–CH₃, with zero-point terms added, r²SCAN+rVV10 was off by 0.27 eV on average (31% of their mean size), and too low in 2. On the same structures the error was 0.26 eV (30%) in HSE06-D3(BJ), 0.28 eV (33%) in rev-vdW-DF2, 0.48 eV (56%) in RPBE. Of 5 differences over 0.3 eV between those cases, r²SCAN+rVV10 had the right sign in 3, and was off by 0.45 eV (55%) on average. One reference was measured in supercritical CO₂, and one is our slope through two measured rates. No barrier of a metal precursor, or on a nitride, was checked. As a rough test of energies, one molecule's ligand exchanges in r²SCAN+rVV10 released this share of a whole cycle's measured heat, which includes the film's condensation: 72% for Al₂O₃.", "In 97 random steps of this kind, searched with one potential, a second search with twice the tries found a path more than 0.1 eV lower, or one with no barrier, in 16, where barriers averaged 0.9 eV. Three slower ones hadn't ended, and neither search can find a mechanism that wasn't among its routes.", "On our structures, mostly of non-metals, VASP's single points repeated 133 of r²SCAN+rVV10's barriers to 0.008 eV on average (1% of their mean size), and 159 reaction energies to 0.012 eV (1%). A finer k-mesh moved such values by under 0.01 eV on average (under 1%), and by 0.17 eV at most.", "Energies are electronic ones, extrapolated to no smearing, with no zero-point, thermal or entropy terms and no spin–orbit coupling. They hold for this slab and coverage, and the slab's size wasn't varied for this case."], "doubts": ["Some of these results are doubtful; see the notes after them."], "reacting_bonds": {"site_and_mechanism": "at an OH bonded to one Sn, with the proton of a neighbour, an OH bonded to two Sn", "bonds_to_form": ["H167–C183", "Sn181–O174"], "bonds_to_break": ["O161–H167", "Sn181–C183"]}, "outcome": "Two saddles were found on the path.", "values": [{"quantity": "barrier", "definition": "The energy of saddle 1 less that of the adsorbed complex. It's the path's largest rise from a minimum to a later saddle. The path itself starts 1.05 eV above the latter, and no barrier between those two was calculated.", "eV": null, "withheld_because": ["The single point of saddle 1, whose energy is the one used, lies 0.50 eV below the run that made its structure, so the two are probably in different electronic states."]}, {"quantity": "saddle's energy from the gas", "definition": "The energy of saddle 1 less that of the reactants apart. It's negative where the saddle lies below the gas's level.", "eV": null, "withheld_because": ["The single point of saddle 1, whose energy is the one used, lies 0.50 eV below the run that made its structure, so the two are probably in different electronic states."]}, {"quantity": "reverse barrier", "definition": "The energy of saddle 1 less that of the path's end. It's the largest such rise on the way back from the path's end.", "eV": null, "withheld_because": ["The single point of saddle 1, whose energy is the one used, lies 0.50 eV below the run that made its structure, so the two are probably in different electronic states."]}, {"quantity": "adsorption energy", "definition": "The energy of the adsorbed complex less that of the reactants apart. It's negative where the gas binds, before it reacts. Only places near the reacting sites were searched.", "eV": {"r²SCAN+rVV10": -1.07, "HSE06-D3(BJ)": -1.1, "rev-vdW-DF2": -0.96, "RPBE": 0.46}, "agreement": "The slab's 3 methods with dispersion agree on the sign, and span 0.14 eV, or 13% of r²SCAN+rVV10's value. RPBE, without dispersion, has the opposite sign to r²SCAN+rVV10."}, {"quantity": "reaction energy", "definition": "The energy of the products apart less that of the reactants apart. It's negative where the step releases energy. The surface after was relaxed from this path's end, and may not be in its lowest form.", "eV": {"r²SCAN+rVV10": -0.97, "HSE06-D3(BJ)": -1.01, "rev-vdW-DF2": -0.79, "RPBE": -0.07}, "agreement": "The slab's 3 methods with dispersion agree on the sign, and span 0.22 eV, or 23% of r²SCAN+rVV10's value. RPBE, without dispersion, has the same sign as r²SCAN+rVV10."}, {"quantity": "reaction energy to the lowest product found", "definition": "The same equation's energy, to the lowest product of a separate search over sites and conformers, which a learned potential proposed and DFT relaxed. No path to that product was calculated. This case's series take this value. Its route or site, before it relaxed: at an OH bonded to two Sn, with that group's own hydrogen, from a start that also touches an OH bonded to one Sn. In it O160 is bonded to Sn145, Sn181 and Sn150; O171 is bonded to H180, Sn140 and Sn181; Sn181 is bonded to N196, N205, O160, N214 and O171. It's the lower of the two in r²SCAN+rVV10, but in RPBE the product of the plain reaction energy lies lower.", "eV": {"HSE06-D3(BJ)": -1.5, "rev-vdW-DF2": -1.3, "RPBE": 0.03}}, {"quantity": "reaction energy before anything leaves", "definition": "The energy of the path's end less that of the reactants apart.", "eV": {"r²SCAN+rVV10": -1.52, "HSE06-D3(BJ)": -1.57, "rev-vdW-DF2": -1.27, "RPBE": 0.32}, "agreement": "The slab's 3 methods with dispersion agree on the sign, and span 0.30 eV, or 20% of r²SCAN+rVV10's value. RPBE, without dispersion, has the opposite sign to r²SCAN+rVV10."}, {"quantity": "desorption energy of what leaves", "definition": "The energy of the products apart less that of the path's end. It includes the surface's relaxation afterwards, and no barrier to it was searched for.", "eV": {"r²SCAN+rVV10": 0.55, "HSE06-D3(BJ)": 0.56, "rev-vdW-DF2": 0.48, "RPBE": -0.38}, "agreement": "The slab's 3 methods with dispersion agree on the sign, and span 0.08 eV, or 15% of r²SCAN+rVV10's value. RPBE, without dispersion, has the opposite sign to r²SCAN+rVV10."}], "notes": ["Where two minima follow each other on the path, the saddle between them wasn't located. They can differ in conformation or in bonding.", "No rate is given, since the barrier or the vibrations that were calculated don't support one.", "HSE06-D3(BJ)'s values are less sure, since the program warned of saddle 1 and saddle 2 (gap may close)."], "states": {"about": "All of these are r²SCAN+rVV10's, unless a key names another method. An atom's number is its place in the cell, and a bonded neighbour is any atom within about 1.3 times the sum of the covalent radii, which at a saddle can be a mere contact. Energies count from the surface before the step, with any arriving gas far away. An imaginary wavenumber is from DFT's curvature along a direction that the optimiser's model gave, so its size is a lower limit. Stiff vibrations are the harmonic ones above 1300 cm⁻¹, of the atoms around the reacting bonds alone. Atoms' moments are Hirshfeld's. A slab's gap and edges are those of the whole thin slab at its k-points, surface states and underside included, so they aren't the material's own. Where a molecule has no bound empty level, its LUMO is a state of its box. The dipole is the whole cell's, and is positive where its positive end is on top.", "in_order": [{"state": "the surface before the step", "is": "a minimum", "lengths_Å": {"O161–H167": 1.0}, "stiff_vibrations_per_cm": [3002, 3734], "bonded_neighbours_Å": {"O161": "H167 1.00, Sn150 2.10, Sn147 2.11", "H167": "O161 1.00", "O174": "H175 0.97, Sn144 2.02"}, "bader_charges_e": {"O161": -1.27, "H167": 0.64, "O174": -1.24}, "gap_eV": {"r²SCAN+rVV10": 2.29, "HSE06-D3(BJ)": 3.39}, "band_edges_from_the_vacuum_eV": {"r²SCAN+rVV10": {"highest_filled": -7.49, "lowest_empty": -5.2}, "HSE06-D3(BJ)": {"highest_filled": -8.39, "lowest_empty": -5.0}}, "dipole_e_Å": -0.01}, {"state": "the arriving gas", "is": "a molecule of SnC₁₀H₂₇N₃", "lengths_Å": {"Sn181–C183": 2.19}, "bonded_neighbours_Å": {"Sn181": "N205 2.03, N196 2.04, N214 2.05, C183 2.19", "C183": "C185 1.52, C182 1.53, C184 1.53, Sn181 2.19"}, "bader_charges_e": {"Sn181": 1.97, "C183": -0.26}, "homo_lumo_gap_eV": {"r²SCAN+rVV10": 4.04, "HSE06-D3(BJ)": 4.73}}, {"state": "the adsorbed complex", "is": "a minimum off the path, the lowest that was found with the gas whole, which may lie at another site", "energy_eV": -1.07, "lengths_Å": {"Sn181–C183": 2.19, "N196–H176": 1.76, "N205–H178": 1.99}, "stiff_vibrations_per_cm": [3031, 3735], "bonded_neighbours_Å": {"H176": "O169 1.00", "H178": "O170 0.98", "Sn181": "N214 2.05, N205 2.06, N196 2.07, C183 2.19", "C183": "C185 1.52, C184 1.53, C182 1.53, Sn181 2.19", "N196": "C195 1.47, C197 1.47, Sn181 2.07", "N205": "C206 1.46, C204 1.46, Sn181 2.06"}, "bader_charges_e": {"H176": 0.62, "H178": 0.61, "Sn181": 1.92, "C183": -0.26, "N196": -1.21, "N205": -1.21, "sum over the atoms from the gas": 0.1}, "gap_eV": {"r²SCAN+rVV10": 0.25, "HSE06-D3(BJ)": 1.1}, "dipole_e_Å": 0.5}, {"state": "the path's start", "is": "a minimum", "energy_eV": -0.02, "lengths_Å": {"H167–C183": 4.76, "Sn181–O174": 2.11, "O161–H167": 0.97, "Sn181–C183": 2.28}}, {"state": "saddle 1", "is": "a saddle", "lengths_Å": {"H167–C183": 4.73, "Sn181–O174": 2.07, "O161–H167": 0.97, "Sn181–C183": 3.11}, "angles_deg": {"O161–H167–C183": 84, "Sn181–C183–H167": 82, "C183–Sn181–O174": 86}, "imaginary_wavenumber_per_cm": 86, "stiff_vibrations_per_cm": [1302, 3389, 3726], "bonded_neighbours_Å": {"O161": "H167 0.97, Sn147 2.14, Sn150 2.14", "H167": "O161 0.97", "O174": "H175 0.99, Sn181 2.07, Sn144 2.21", "Sn181": "N214 2.03, N196 2.04, N205 2.06, O174 2.07", "C183": "C184 1.48, C185 1.49, C182 1.49"}, "bader_charges_e": {"O161": -1.24, "H167": 0.59, "O174": -1.27, "Sn181": 2.15, "C183": -0.06}, "moments_muB": {"cell": 0.02, "C183": 0.52}, "gap_eV": {"r²SCAN+rVV10": 0.03, "HSE06-D3(BJ)": 0.17}, "dipole_e_Å": 1.23}, {"state": "intermediate 1", "is": "a minimum", "energy_eV": -0.46, "lengths_Å": {"H167–C183": 4.85, "Sn181–O174": 2.06, "O161–H167": 0.97, "Sn181–C183": 4.81}}, {"state": "intermediate 2", "is": "a minimum", "energy_eV": -0.57, "lengths_Å": {"H167–C183": 3.67, "Sn181–O174": 2.04, "O161–H167": 0.97, "Sn181–C183": 5.82}}, {"state": "saddle 2", "is": "a saddle", "lengths_Å": {"H167–C183": 1.61, "Sn181–O174": 2.06, "O161–H167": 1.09, "Sn181–C183": 5.34}, "angles_deg": {"O161–H167–C183": 167, "Sn181–C183–H167": 76, "C183–Sn181–O174": 57}, "imaginary_wavenumber_per_cm": 384, "stiff_vibrations_per_cm": [1541, 3267], "bonded_neighbours_Å": {"O161": "H167 1.09, Sn147 2.08, Sn150 2.11", "H167": "O161 1.09", "O174": "H175 0.99, Sn181 2.06, Sn144 2.19", "Sn181": "N214 2.02, N196 2.02, N205 2.03, O174 2.06", "C183": "C184 1.50, C185 1.50, C182 1.50"}, "bader_charges_e": {"O161": -1.24, "H167": 0.52, "O174": -1.27, "Sn181": 2.19, "C183": -0.07}, "moments_muB": {"cell": 0.0, "C183": 0.48}, "gap_eV": {"r²SCAN+rVV10": 0.07, "HSE06-D3(BJ)": 0.2}, "dipole_e_Å": 1.47}, {"state": "the path's end", "is": "a minimum", "energy_eV": -1.52, "lengths_Å": {"H167–C183": 1.1, "Sn181–O174": 2.05, "O161–H167": 3.15, "Sn181–C183": 5.89}, "stiff_vibrations_per_cm": [1326, 1341, 1350, 3015, 3135], "bonded_neighbours_Å": {"O161": "Sn150 1.99, Sn147 1.99", "H167": "C183 1.10", "O174": "H175 1.00, Sn181 2.05, Sn144 2.15", "Sn181": "N214 2.00, N196 2.02, N205 2.02, O174 2.05", "C183": "H167 1.10, C185 1.52, C184 1.53, C182 1.53"}, "bader_charges_e": {"O161": -1.24, "H167": -0.01, "O174": -1.28, "Sn181": 2.21, "C183": 0.1}, "gap_eV": {"r²SCAN+rVV10": 1.01, "HSE06-D3(BJ)": 1.9}, "dipole_e_Å": 0.7}, {"state": "the surface after the step", "is": "a minimum", "lengths_Å": {"Sn181–O174": 2.05}, "stiff_vibrations_per_cm": [1334, 3145], "bonded_neighbours_Å": {"O161": "Sn147 1.99, Sn150 1.99", "O174": "H175 1.00, Sn181 2.05, Sn144 2.15", "Sn181": "N214 2.00, N196 2.01, N205 2.02, O174 2.05"}, "bader_charges_e": {"O161": -1.24, "O174": -1.28, "Sn181": 2.21}, "gap_eV": {"r²SCAN+rVV10": 1.11, "HSE06-D3(BJ)": 1.99}, "band_edges_from_the_vacuum_eV": {"r²SCAN+rVV10": {"highest_filled": -5.16, "lowest_empty": -4.05}, "HSE06-D3(BJ)": {"highest_filled": -5.84, "lowest_empty": -3.85}}, "dipole_e_Å": 0.81}, {"state": "the leaving gas", "is": "a molecule of C₄H₁₀", "lengths_Å": {"H167–C183": 1.1}, "stiff_vibrations_per_cm": [1347, 1349, 2995], "bonded_neighbours_Å": {"H167": "C183 1.10", "C183": "H167 1.10, C184 1.53, C182 1.53, C185 1.53"}, "bader_charges_e": {"H167": -0.04, "C183": 0.11}, "homo_lumo_gap_eV": {"r²SCAN+rVV10": 7.76, "HSE06-D3(BJ)": 8.13}}]}, "structures": {"about": "Positions in Å of the reacting groups and the atoms that hold them, with the vacuum along +z. The slab is periodic in its plane, so two bonded atoms may be printed a cell apart. The minima and saddles are r²SCAN+rVV10's.", "the path's start": "Sn144 5.93 8.26 18.57; Sn147 2.67 10.13 18.44; Sn150 5.30 11.97 18.45; O161 3.99 11.03 19.85; H167 3.52 11.68 20.39; O174 5.66 8.19 20.74; H175 4.76 7.80 20.80; Sn181 6.38 8.25 22.73; C182 3.50 9.35 22.90; C183 4.37 8.46 23.78; C184 3.60 7.17 24.03; C185 4.67 9.15 25.11; H186 3.23 8.86 21.97; H187 2.57 9.57 23.44; H188 3.97 10.31 22.67; H189 4.10 6.51 24.75; H190 2.63 7.43 24.46; H191 3.42 6.61 23.11; H192 3.72 9.34 25.63; H193 5.16 10.11 24.96; H194 5.29 8.54 25.77; C195 5.47 4.99 22.28; N196 6.07 5.93 23.17; C197 6.41 5.40 24.45; H198 6.19 4.19 22.04; H199 5.17 5.46 21.35; H200 4.60 4.49 22.74; H201 6.77 6.18 25.12; H202 7.20 4.65 24.35; H203 5.55 4.89 24.91; C204 7.72 10.60 24.13; N205 6.99 10.26 22.92; C206 6.17 11.40 22.53; H207 8.19 9.72 24.58; H208 7.06 11.05 24.90; H209 8.51 11.33 23.92; H210 5.45 11.70 23.31; H211 5.63 11.18 21.61; H212 6.81 12.27 22.34; C213 8.82 6.30 22.68; N214 8.35 7.66 22.60; C215 9.49 8.55 22.71; H216 8.07 5.59 22.34; H217 9.14 6.01 23.69; H218 9.69 6.18 22.02; H219 9.23 9.59 22.55; H220 9.99 8.47 23.69; H221 10.23 8.28 21.94", "saddle 1": "Sn144 5.93 8.26 18.53; Sn147 2.67 10.13 18.43; Sn150 5.30 11.97 18.45; O161 3.98 11.03 19.86; H167 3.51 11.69 20.38; O174 5.67 8.14 20.73; H175 4.79 7.71 20.81; Sn181 6.61 7.99 22.57; C182 3.16 9.38 22.84; C183 3.80 8.45 23.81; C184 3.16 7.11 23.91; C185 4.30 9.02 25.09; H186 3.22 9.02 21.82; H187 2.08 9.44 23.07; H188 3.56 10.39 22.89; H189 3.70 6.43 24.57; H190 2.15 7.25 24.34; H191 3.03 6.64 22.94; H192 3.43 9.26 25.74; H193 4.85 9.95 24.95; H194 4.91 8.31 25.65; C195 5.37 5.14 22.51; N196 6.02 6.17 23.28; C197 6.41 5.78 24.61; H198 6.04 4.29 22.36; H199 5.08 5.50 21.53; H200 4.47 4.76 23.02; H201 6.98 6.56 25.10; H202 7.04 4.87 24.59; H203 5.54 5.54 25.24; C204 7.61 10.28 24.24; N205 6.94 9.98 22.99; C206 6.07 11.06 22.59; H207 8.19 9.43 24.60; H208 6.91 10.58 25.03; H209 8.30 11.12 24.09; H210 5.34 11.34 23.37; H211 5.52 10.80 21.68; H212 6.67 11.95 22.38; C213 9.06 6.19 22.73; N214 8.59 7.55 22.59; C215 9.70 8.49 22.68; H216 8.24 5.48 22.60; H217 9.51 6.01 23.72; H218 9.82 5.96 21.98; H219 9.37 9.52 22.52; H220 10.19 8.44 23.66; H221 10.45 8.26 21.92", "saddle 2": "Sn144 5.93 8.26 18.51; Sn147 2.68 10.14 18.46; Sn150 5.28 11.95 18.52; O161 3.96 11.00 19.86; H167 3.47 11.23 20.81; O174 5.70 8.04 20.67; H175 4.78 7.69 20.78; Sn181 6.68 7.47 22.40; C182 3.79 12.40 22.79; C183 2.92 11.27 22.32; C184 1.45 11.50 22.44; C185 3.32 9.88 22.73; H186 3.43 13.35 22.40; H187 3.75 12.46 23.89; H188 4.83 12.29 22.51; H189 1.12 11.19 23.45; H190 1.17 12.54 22.33; H191 0.87 10.90 21.73; H192 3.37 9.82 23.83; H193 4.29 9.57 22.35; H194 2.59 9.14 22.40; C195 4.25 5.79 23.17; N196 4.99 7.02 23.41; C197 4.93 7.44 24.80; H198 4.51 4.99 23.89; H199 4.43 5.41 22.16; H200 3.18 5.97 23.27; H201 5.46 8.38 24.94; H202 5.35 6.70 25.50; H203 3.88 7.61 25.09; C204 8.53 9.31 23.89; N205 7.56 9.26 22.81; C206 6.71 10.45 22.81; H207 9.09 8.38 23.96; H208 8.06 9.50 24.87; H209 9.25 10.12 23.70; H210 6.08 10.53 23.71; H211 6.08 10.47 21.93; H212 7.35 11.35 22.78; C213 7.65 4.76 23.18; N214 8.08 6.12 22.93; C215 9.46 6.20 22.51; H216 6.64 4.74 23.60; H217 8.32 4.30 23.91; H218 7.66 4.13 22.28; H219 9.72 7.19 22.16; H220 10.11 5.94 23.36; H221 9.69 5.49 21.70", "the path's end": "Sn144 5.91 8.27 18.50; Sn147 2.73 10.17 18.51; Sn150 5.25 11.92 18.53; O161 4.02 10.98 19.79; H167 1.41 11.26 21.52; O174 5.59 8.05 20.62; H175 4.67 7.69 20.69; Sn181 6.42 7.74 22.47; C182 2.60 12.26 23.00; C183 1.63 11.15 22.59; C184 0.32 11.25 23.35; C185 2.28 9.79 22.79; H186 2.13 13.25 22.92; H187 2.92 12.13 24.03; H188 3.48 12.26 22.35; H189 0.48 11.12 24.43; H190 -0.17 12.22 23.19; H191 -0.38 10.47 23.03; H192 2.58 9.67 23.84; H193 3.17 9.68 22.17; H194 1.59 8.98 22.55; C195 4.17 5.85 23.19; N196 4.74 7.16 23.41; C197 4.53 7.65 24.76; H198 4.48 5.12 23.96; H199 4.44 5.44 22.22; H200 3.07 5.90 23.24; H201 4.93 8.66 24.87; H202 5.00 7.00 25.52; H203 3.46 7.69 24.98; C204 8.01 9.92 23.80; N205 7.07 9.64 22.71; C206 6.06 10.69 22.58; H207 8.71 9.10 23.93; H208 7.50 10.10 24.75; H209 8.59 10.82 23.55; H210 5.43 10.78 23.48; H211 5.41 10.50 21.72; H212 6.55 11.65 22.42; C213 7.67 5.15 23.31; N214 7.95 6.53 22.96; C215 9.31 6.74 22.50; H216 6.67 5.04 23.72; H217 8.39 4.82 24.07; H218 7.78 4.47 22.45; H219 9.44 7.73 22.06; H220 10.00 6.63 23.35; H221 9.59 5.99 21.75"}, "notes_on_the_results": {"doubts": ["The path's start lies 1.05 eV above the adsorbed complex. No path up to it was converged, so a higher saddle may lie there. Or a much easier way may start from that complex.", "A lower electronic state turned up at the path's start, intermediate 1 and intermediate 2, and was relaxed there. The path itself was followed in a higher one.", "Another proposed path, which might be lower, came to nothing in DFT. It reacted in another way first.", "One of the potential's lowest adsorbed complexes reacted as DFT relaxed it, by this step or another, so there may be a way with no barrier, or a deeper well before the saddle.", "The single point of saddle 2, whose energy is the one used, lies 0.31 eV below the run that made its structure, so the two are probably in different electronic states."]}, "run_times": ["search for the step's paths with the learned potential PET-MAD and D3(BJ) (221 atoms): 18,637 s on 16 vCPUs (AMD EPYC).", "first guesses at the step's saddles with the learned potential PET-MAD and D3(BJ) (221 atoms): 1,631 s on 16 vCPUs (AMD EPYC).", "searches for saddles and their ends with a learned potential, and not DFT, 3 runs (221 atoms): 33 to 561 s each on one shared H100.", "turning groups about their bonds, with no energies: 4 s on 4 vCPUs (AMD EPYC).", "relaxations with a learned potential, and not DFT, 2 runs (207 to 221 atoms): 84 to 91 s each on one shared H100.", "checks of the proposed structures with the learned potential PET-MAD and D3(BJ), 2 runs (221 atoms): 93 to 855 s each on 8 vCPUs (Intel Xeon).", "r²SCAN+rVV10 relaxation in our DFT code, with the learned potential PET-MAD choosing the steps, 13 runs (180 to 221 atoms): 66 to 2,364 s each on 16 vCPUs (AMD EPYC, Intel Xeon).", "r²SCAN+rVV10 single point in our DFT code, with a search for lower electronic states, 19 runs (180 to 221 atoms): 105 to 1,088 s each on 16 vCPUs (AMD EPYC, AMD EPYC 9755, Intel Xeon, Intel Xeon 6975P-C, Intel Xeon Platinum 8488C).", "r²SCAN+rVV10 relaxation of a molecule in our DFT code, with the learned potential PET-MAD choosing the steps (41 atoms): 99 s on 16 vCPUs (Intel Xeon).", "r²SCAN+rVV10 single point of a molecule in our DFT code, with a search for lower electronic states (41 atoms): 117 s on 16 vCPUs (Intel Xeon).", "r²SCAN+rVV10 search for saddles and their ends in our DFT code, with the learned potential PET-MAD choosing the steps, 2 runs (221 atoms): 6,333 to 54,445 s each on 16 vCPUs (AMD EPYC, Intel Xeon).", "search for the lowest product with the learned potential PET-MAD and D3(BJ) (221 atoms): 1,750 s on 16 vCPUs (AMD EPYC).", "r²SCAN+rVV10 relaxation of a molecule in our DFT code, with the learned potential PET-MAD choosing the steps, 2 runs (14 atoms): 37 to 39 s each on 8 vCPUs (Intel Xeon).", "r²SCAN+rVV10 single point of a molecule in our DFT code, with a search for lower electronic states, 2 runs (14 atoms): 35 to 37 s each on 8 vCPUs (AMD EPYC 9755).", "rev-vdW-DF2 single point in our DFT code, with a search for lower electronic states, 2 runs (180 to 207 atoms): 101 to 415 s each on 16 vCPUs (AMD EPYC, Intel Xeon 6975P-C).", "RPBE single point in our DFT code, with a search for lower electronic states, 2 runs (180 to 207 atoms): 91 to 282 s each on 16 vCPUs (AMD EPYC, Intel Xeon).", "HSE06-D3(BJ) single point in our DFT code, with a search for lower electronic states (207 atoms): 26 s on one H100.", "rev-vdW-DF2 single point of a molecule in our DFT code, with a search for lower electronic states (41 atoms): 41 s on 16 vCPUs (Intel Xeon).", "RPBE single point of a molecule in our DFT code, with a search for lower electronic states (41 atoms): 28 s on 16 vCPUs (Intel Xeon).", "HSE06-D3(BJ) single point of a molecule in our DFT code, with a search for lower electronic states (41 atoms): 17 s on one H100.", "rev-vdW-DF2 single point of a molecule in our DFT code, with a search for lower electronic states (14 atoms): 25 s on 8 vCPUs (AMD EPYC 9755).", "RPBE single point of a molecule in our DFT code, with a search for lower electronic states (14 atoms): 13 s on 8 vCPUs (AMD EPYC 9755).", "HSE06-D3(BJ) single point of a molecule in our DFT code, with a search for lower electronic states (14 atoms): 39 s on 8 vCPUs (AMD EPYC 9755).", "HSE06-D3(BJ) single point in our DFT code, with a search for lower electronic states (180 atoms): 17 s on one H200.", "rev-vdW-DF2 single points on 5 structures in our DFT code, with a search for lower electronic states (221 atoms): 769 s on 16 vCPUs (AMD EPYC).", "RPBE single points on 5 structures in our DFT code, with a search for lower electronic states (221 atoms): 802 s on 16 vCPUs (Intel Xeon).", "HSE06-D3(BJ) single points on 5 structures in our DFT code, with a search for lower electronic states (221 atoms): 113 s on one H100.", "r²SCAN+rVV10 force constants by finite differences in our DFT code, 7 runs (41 to 221 atoms): 371 to 2,017 s each on 16 vCPUs (AMD EPYC, Intel Xeon, Intel Xeon 6975P-C).", "r²SCAN+rVV10 force constants by finite differences in our DFT code (14 atoms): 147 s on 8 vCPUs (AMD EPYC 9755)."]}